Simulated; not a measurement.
{"formula": "YCrTeO6", "space_group": "P-31c", "property": "vacancy", "of": {"defect": "Y vacancy", "charge": 0}, "method": {"name": "r²SCAN+U (U = 1 eV on Cr) supercell, relaxed in a fixed cell", "program": "dft", "known_error": ""}, "notes": ["It is in an antiferromagnetic supercell of 72 atoms that repeats every 10.2 Å.", "In the compound the chemical potential of Y is at most its element's, and wherever it is lower, the vacancy costs less by as much.", "Only the neutral defect was calculated, though in a crystal with a gap a charged one may cost less.", "The values leave out spin–orbit coupling.", "The remaining notes are on the crystal's structure and ground state.", "In our tests on oxides, the gap in r²SCAN with a U missed measured ones by 0.5 eV on average, and was about as often too wide as too narrow.", "r²SCAN+U can choose the wrong magnetic order, or give one to a crystal that really has none."], "caution": "The crystal's structure or ground state is in some doubt; see the notes after the results.", "values": {"formation_energy_with_its_atom_put_in_its_element_eV": 13.6, "element_as": "hcp Y (space group P6_3/mmc, ferromagnetic in r²SCAN, unlike the real metal; the moments lower that metal by about 40 meV per Y atom)", "change_of_net_moment_muB": 1.0}, "structure": {"cell": {"a": 5.121, "c": 9.728}, "sites": [["Y", "2b", 0, 0, 0], ["Cr", "2c", "1/3", "2/3", 0.25], ["Te", "2d", "2/3", "1/3", 0.25], ["O", "12i", 0.009, 0.3655, 0.6403]], "relaxed_in": "r²SCAN+U (U = 1 eV on Cr)", "starting_structure": "a calculated one from the Materials Project"}, "ground_state": {"method": "r²SCAN+U", "program": "dft", "energy_above_hull_meV_per_atom": 0, "magnetic_order": "antiferromagnetic"}, "notes_on_the_results": {"notes": ["Relaxing moves the nearest atoms: 6 O by 0.12 Å outwards on average.", "The crystal's gap in r²SCAN+U is 3.23 eV, and the vacancy leaves 1.0 electrons in it, about 0.3 eV above the valence band, and 3.0 empty states in it, about 0.7 eV above the valence band, and 6.0 empty states in it, about 2.6 eV above the valence band (from 2.3 to 2.8 eV in this cell). Further empty levels lie down to about 0.3 eV under the conduction band, and further filled levels lie up to about 0.3 eV above the valence band.", "If Y's charge in the crystal is +3, as was assumed, its vacancy leaves three holes. A U can hold them on single atoms, so relaxations were started with them on chosen atoms, and with none chosen. In the lowest, they go mainly to 3 Cr at 3.8 Å from the empty site. The moment within those atoms' spheres is 1.7 μB, against 2.4 in the crystal. Of the three starts, one ended in that state. The start on 3 Cr at 3.8 Å ended with them partly on 3 Cr at 3.8 Å, 0.03 eV higher, and with a net moment of 3.0 μB in the cell against the lowest's 1.0. The start on 2 Cr at 3.8 Å and 1 Cr at 6.4 Å ended with them partly on 2 Cr at 3.8 Å, 0.05 eV higher. No start put a lone hole on a single anion. Other placements may be lower.", "A learned potential (PET-OMat) gave DFT its first guess. It also pushed the atoms around this vacancy to look for other minima, and the lowest that it reached in that way led DFT to the form that counts. Such a search can miss a still lower one. Three further starting structures for DFT had a new bond between two of the vacancy's anions, or one anion moved into the empty site. Those gave no clearly lower form. Also relaxed: the same site from its first guess, 0.03 eV higher (its largest move is O's 0.23 Å and its highest filled level lies about 0.4 eV above the valence band).", "The remaining notes are on the crystal's structure and ground state.", "Learned potentials relaxed some other structures of this formula and put them higher, and DFT didn't calculate them, so one may still be lower."]}, "run_times": {"this_property": ["The learned potential PET-OMat, relaxations of a supercell with a vacancy (71 atoms, 1 defect position): 67 s on 16 vCPUs (AMD EPYC).", "r²SCAN+U relaxation in a fixed cell, 17 runs (9 k-points, spin-polarised): from 72 s (72 atoms, 5 steps) to 10 min (71 atoms, 25 steps) on 16 vCPUs (AMD EPYC), summing to 74 min.", "r²SCAN+U single point, 4 runs (spin-polarised): from 16 s (36 atoms, 18 k-points) to 1.8 min (71 atoms, 3×3×3 k-mesh) on 16 vCPUs (AMD EPYC), summing to 4.2 min.", "Together these used 21 vCPU-hours.", "Its runs, timed or not, include those on the perfect crystal, but not any shared ones behind its element's energy."]}}